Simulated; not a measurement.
{"formula": "Sr2HgNpS5", "space_group": "Cmc2_1", "property": "band gap", "method": {"name": "HSE06, without phonons or spin–orbit coupling", "program": "dft", "known_error": "We have no test on such magnets, and in our tests on four magnetic dioxides of actinides HSE06 missed the measured gap by 0.3 eV on average."}, "notes": ["The least direct gap is taken within one spin.", "HSE06's band edges were sought on its k-mesh, at points where the ground state's bands lie at or near their edges, and where its own levels pointed to a narrower gap. So a place that symmetry doesn't fix is usually taken from those bands, and is only rough.", "Spin–orbit coupling, which is left out, splits a partly filled f shell, and may change this gap markedly.", "Coordinates of k are in the reciprocal axes of the conventional cell.", "The remaining notes are on the crystal's structure and ground state.", "A partly filled 5f shell has several states in r²SCAN, and a calculation can end in one that is up to 0.1 eV per atom above the lowest, with another gap and another ranking of the magnetic orders.", "The ground state's moments on neptunium are the spins alone, without the orbital moments that spin–orbit coupling brings. The real moments on neptunium, and their order, may be quite different, or they may vanish.", "r²SCAN puts the filled 5f levels of neptunium too high and the empty ones too low, so the real gap may be much wider than r²SCAN's.", "r²SCAN+rVV10 can choose the wrong magnetic order, or give one to a crystal that really has none."], "caution": "The crystal's structure or ground state is in some doubt; see the notes after the results.", "structure": {"cell": {"a": 4.062, "b": 17.418, "c": 12.457}, "sites": [["Sr", "4a", 0, 0.1093, 0], ["Sr", "4a", 0, 0.1263, 0.3733], ["Hg", "4a", 0, 0.4626, 0.2327], ["Np", "4a", 0, 0.2086, 0.6713], ["S", "4a", 0, 0.0578, 0.6181], ["S", "4a", 0, 0.2855, 0.0259], ["S", "4a", 0, 0.3023, 0.318], ["S", "4a", 0, 0.3598, 0.6816], ["S", "4a", 0, 0.496, 0.9178]], "relaxed_in": "r²SCAN+rVV10", "starting_structure": "a calculated one from the Alexandria database"}, "values": {"band_gap_eV": 1.86, "gap_type": "indirect", "valence_top_at": "Γ", "conduction_bottom_at": "near k = (0.4, 0, 0)", "least_direct_gap_eV": 2.19, "least_direct_gap_at": "zone-boundary point k = (0, 1, 0)", "band_gap_with_spin_orbit_eV": null}, "ground_state": {"method": "r²SCAN+rVV10", "program": "dft", "energy_above_hull_meV_per_atom": 16, "band_gap_eV": 0.89, "band_gap_with_spin_orbit_eV": 0.8, "magnetic_order": "ferromagnetic", "kind_of_order_is_decided_in_this_method": false}, "notes_on_the_results": {"notes": ["Both edges belong to the majority spin.", "HSE06 with spin–orbit coupling isn't set up here for magnets. The change that the coupling makes in r²SCAN+rVV10 would leave a gap of 1.77 eV, but what it does to this partly filled shell there needn't hold in HSE06.", "The remaining notes are on the crystal's structure and ground state.", "The magnetic order is undecided, since the lowest states are too close to rank with confidence.", "The gap depends on the order: in r²SCAN+rVV10 and on the same k-points, another state, with opposed spins and no net moment, has a gap that is 0.07 eV wider."]}, "run_times": {"this_property": ["HSE06 single point with band energies, 2 runs (18 atoms, 20 k-points, bands at 7 k-points, spin-polarised): 10 to 21 min each on 16 vCPUs (Intel Xeon).", "PBEsol+U single point, 2 runs (18 atoms, 10 k-points, spin-polarised): 42 to 88 s each on 4 vCPUs (Intel Xeon).", "PBEsol+U search for the lowest filling of the orbitals (18 atoms, 10 k-points, spin-polarised, light settings): 9.1 min on 4 vCPUs (Intel Xeon).", "Together these used 9.1 vCPU-hours."]}}